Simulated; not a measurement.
{"formula": "Na2CoFeF8", "space_group": "Cmmm", "property": "effective masses", "method": {"name": "r²SCAN+U without spin–orbit coupling or phonons, as the bare bands' conductivity masses, averaged over each edge's carriers at 300 K", "program": "The DFT code and BoltzTraP2 26.3.1"}, "notes": ["A carrier's mass is the harmonic mean over directions.", "The distance to the next band is the least at one k-point, among the states within 0.1 eV of the edge.", "A density-of-states mass is that of one band with both spins which would hold as many carriers.", "The moments are held in their order, which a real crystal may have lost at 300 K. Another order, even of nearly the same energy, can halve or double a heavy mass.", "Values are capped at 50 mₑ. A heavier mass is only rough, and the interpolation's noise can make it far too light.", "These masses can depend strongly on the U, and with the same U two codes differed by a quarter in one of our tests. Real carriers in such a crystal may hop as small polarons, which are left out.", "Coordinates of k are in the reciprocal axes of the conventional cell.", "The remaining notes are on the crystal's structure and ground state.", "In our tests on five chlorides and bromides, the gap in r²SCAN with a U was up to 1.5 eV too narrow. We have tested no fluoride, whose gap may be several eV too narrow.", "r²SCAN+U can choose the wrong magnetic order, or give one to a crystal that really has none."], "caution": "Some of these results are doubtful; see the notes after them.", "structure": {"cell": {"a": 6.854, "b": 7.104, "c": 6.257}, "sites": [["Na", "4k", 0, 0, 0.2504], ["Co", "2b", 0.5, 0, 0], ["Fe", "2c", 0.5, 0, 0.5], ["F", "4g", 0.2354, 0, 0], ["F", "4h", 0.227, 0, 0.5], ["F", "8n", 0, 0.3234, 0.25]], "relaxed_in": "r²SCAN+U (U = 2.3 eV on Co and 2.5 eV on Fe)", "starting_structure": "a calculated one from the Alexandria database"}, "values": {"electron_mass_mₑ": "over 50", "electron_masses_by_direction_mₑ": {"along a": "over 50", "along b": "over 50", "along c": "over 50"}, "electron_density_of_states_mass_mₑ": 20, "effective_density_of_conduction_states_at_300_K_per_cm3": 2.3e+21, "conduction_bottom_at": "zone-boundary point k = (0, 1, 0.5)", "distance_to_the_next_conduction_band_of_its_spin_eV": 0.18, "distance_to_the_conduction_bottom_of_the_other_spin_eV": 1.32, "hole_mass_mₑ": 4.8, "hole_masses_by_direction_mₑ": {"along a": 1.9, "along c": 11, "along b": "over 50"}, "hole_density_of_states_mass_mₑ": 6.7, "effective_density_of_valence_states_at_300_K_per_cm3": 4.3e+20, "valence_top_at": "zone-boundary point k = (0.5, 0.5, 0)", "distance_to_the_next_valence_band_of_its_spin_eV": 0.81, "distance_to_the_valence_top_of_the_other_spin_eV": 0.56}, "ground_state": {"method": "r²SCAN+U", "program": "dft", "energy_above_hull_meV_per_atom": 24, "magnetic_order": "ferrimagnetic", "kind_of_order_is_decided_in_this_method": false}, "notes_on_the_results": {"notes": ["Electrons, whose edge lies at the zone-boundary point k = (0, 1, 0.5): 98 mₑ along a, 99 along b and 140 along c, with a harmonic mean of 110. Their density-of-states mass, that of one band with both spins which would hold as many carriers as all their valleys do, is 20.4 mₑ. At the edge's own wavevector, the next band of its spin lies 0.26 eV higher. Among the states within 0.1 eV of the edge, that vertical distance falls to about 0.18 eV. The other spin's edge lies about 1.32 eV higher.", "Holes, whose edge lies at the zone-boundary point k = (0.5, 0.5, 0): 1.94 mₑ along a, 10.7 along c and 84 along b, with a harmonic mean of 4.84. Their density-of-states mass, that of one band with both spins which would hold as many carriers as all their valleys do, is 6.67 mₑ. At the edge's own wavevector, the next band of its spin lies 0.91 eV lower. Among the states within 0.1 eV of the edge, that vertical distance falls to about 0.81 eV. The other spin's edge lies about 0.56 eV lower.", "The gap of these bands, 2.05 eV, is well under HSE06's, 3.62, but HSE06 can overstate the gaps of such compounds, so either may be the nearer.", "The remaining notes are on the crystal's structure and ground state.", "The magnetic order is undecided, since the lowest states are too close to rank with confidence.", "The gap depends on the order: in r²SCAN+U and on the same k-points, another state, with opposed spins and no net moment, has a gap that is 0.09 eV wider."], "on_the_method": {"known_error": "We have no test on magnets or on bands as narrow as its electrons' and holes', whose masses depend strongly on the functional and the U, and whose real carriers often hop as small polarons."}}, "run_times": {"this_property": ["r²SCAN+U single point with band energies, 4 runs (12 atoms, 256 k-points, spin-polarised): from 12 s (bands at 75 k-points) to 32 s (bands at 291 k-points) on 16 vCPUs (Intel Xeon), summing to 97 s.", "BoltzTraP2, band interpolation and Boltzmann transport (12 atoms, 3 bands, 326 irreducible k-points): 3 s on 4 vCPUs (AMD EPYC).", "Together these used 26 vCPU-minutes."]}}